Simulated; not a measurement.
{"formula": "Zr6NbIr5", "space_group": "Cmmm", "property": "electric field gradients and quadrupole couplings", "method": {"name": "r²SCAN", "program": "dft", "known_error": "In our tests on 74 crystals, 83 quadrupole couplings of various elements lay typically 10% from the measured ones, and within 25% four times in five, though small ones can be far off."}, "notes": ["Spin–orbit coupling is left out, which can move the gradients at and beside Ir. In our tests it moved some heavy elements' by next to nothing, and Bi's in Bi₂Se₃ by over half."], "caution": "Some of these results are doubtful; see the notes after them.", "values": {"sites": null}, "structure": {"cell": {"a": 4.63, "b": 13.898, "c": 6.721}, "sites": [["Zr", "4k", 0, 0, 0.2519], ["Zr", "8n", 0, 0.3328, 0.2505], ["Nb", "2b", 0.5, 0, 0], ["Ir", "2c", 0.5, 0, 0.5], ["Ir", "4i", 0, 0.1682, 0], ["Ir", "4j", 0, 0.1682, 0.5]], "relaxed_in": "r²SCAN", "starting_structure": "a calculated one from the Alexandria database"}, "ground_state": {"method": "r²SCAN", "program": "dft", "energy_above_hull_meV_per_atom": 70, "magnetic_order": "none"}, "notes_on_the_results": {"notes": ["The gradients are for atoms at rest. Vzz is the tensor's principal value of largest size, in 10²¹ V/m², and η its asymmetry. C_Q is the size of eQVzz/h, for ¹⁹¹Ir, which has spin 3/2 and Q = +816 mb (Stone, IAEA, INDC(NDS)-0833, 2021). A site's number counts its element's sites in the structure's order. None is given as a value, since a gradient at Ir didn't settle.", "At Ir1, Vzz = −23.7 along c and η = 0.02, so ¹⁹¹Ir has C_Q = 468 MHz and its NQR line at 234 MHz.", "At Ir2, Vzz = +15.5 along c and η = 0.00, so ¹⁹¹Ir has C_Q = 307 MHz and its NQR line at 153 MHz.", "The gradient at Ir3 didn't settle, since its Vzz of about +1.99 changes by 1.23 on a coarser mesh of k-points.", "By Löwdin's projections, Ir1's d orbitals hold 8.00 electrons, and dxy + dx²−y² − (dxz + dyz)/2 − dz² is +0.04, with z along the axis of Vzz; Ir2's d orbitals hold 7.97 electrons, and dxy + dx²−y² − (dxz + dyz)/2 − dz² is −0.09, with z along the axis of Vzz. These counts move charge from anions to cations, so they compare only between sites with like neighbours, and to about 0.03 electron. A positive imbalance makes Vzz more positive, but uneven p orbitals, which aren't counted, often outweigh it.", "Vzz at other sites: Zr1 −0.50, Zr2 −1.79, Nb +1.26 (with η = 0.92, so of unsure sign). Vzz at Zr1 is unsure, since it changes much with the k-points.", "At another element's site that isn't called unsure, a coarser mesh of k-points may change the gradient by up to a quarter, or by 0.04 × 10²¹ V/m² where it is small."]}, "run_times": {"this_property": ["r²SCAN single point with electric field gradients, 2 runs (12 atoms, 800 eV cutoff): 48 s (432 k-points) and 90 s (900 k-points) on 16 vCPUs (Intel Xeon).", "r²SCAN single point (12 atoms, 432 k-points): 29 s on 16 vCPUs (Intel Xeon).", "Together these used 45 vCPU-minutes."]}}